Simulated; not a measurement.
{"formula": "Ba4AlBi8", "space_group": "Pmm2", "property": "relaxed structure and formation energy", "method": {"name": "r²SCAN+rVV10", "program": "our DFT code"}, "notes": ["A learned potential took the relaxation's first steps, and DFT finished it. No distortion of lower symmetry was looked for, except any that an order of spins or orbitals brings, so the crystal may be unstable against one.", "The values with spin–orbit coupling rest on a further run, with no atom moved. All the others leave it out. In our tests on six compounds, our DFT code and VASP differed by 0.01 eV per atom on average in the coupling's effect on the formation energy.", "The hull is built from a list of measured and predicted phases of these elements, in the same method. Most of those were relaxed by a learned potential and then loosely by DFT, which in a few left the potential's cell as it was.", "Without spin–orbit coupling, which lowers free atoms of Tl, Pb, Bi and Po, the cohesive energy is too high.", "The states at the Fermi level are averaged over about 0.1 eV.", "A label such as Ba1 counts that element's sites, in the structure's order.", "The formation energy is relative to bcc Ba, fcc Al and rhombohedral Bi.", "Our list of phases has no other structure of this formula, so none was compared."], "structure": {"cell": {"a": 4.783, "b": 5.146, "c": 18.741}, "sites": [["Ba", "1a", 0, 0, 0], ["Ba", "1b", 0, 0.5, 0.4829], ["Ba", "1c", 0.5, 0, 0.1981], ["Ba", "1d", 0.5, 0.5, 0.6952], ["Al", "1a", 0, 0, 0.7729], ["Bi", "1a", 0, 0, 0.3492], ["Bi", "1a", 0, 0, 0.6241], ["Bi", "1b", 0, 0.5, 0.1584], ["Bi", "1b", 0, 0.5, 0.851], ["Bi", "1c", 0.5, 0, 0.5049], ["Bi", "1c", 0.5, 0, 0.8526], ["Bi", "1d", 0.5, 0.5, 0.0483], ["Bi", "1d", 0.5, 0.5, 0.3343]], "relaxed_in": "r²SCAN+rVV10", "before_relaxation": {"source": "a calculated one from the Alexandria database", "space_group": "Pmm2", "cell": {"a": 4.825, "b": 5.198, "c": 19.103}, "sites": [["Ba", "1a", 0, 0, 0], ["Ba", "1b", 0, 0.5, 0.4802], ["Ba", "1c", 0.5, 0, 0.1959], ["Ba", "1d", 0.5, 0.5, 0.695], ["Al", "1a", 0, 0, 0.7692], ["Bi", "1a", 0, 0, 0.3458], ["Bi", "1a", 0, 0, 0.6196], ["Bi", "1b", 0, 0.5, 0.1599], ["Bi", "1b", 0, 0.5, 0.851], ["Bi", "1c", 0.5, 0, 0.5011], ["Bi", "1c", 0.5, 0, 0.8516], ["Bi", "1d", 0.5, 0.5, 0.0488], ["Bi", "1d", 0.5, 0.5, 0.3327]]}}, "values": {"formation_energy_eV_per_atom": -0.693, "energy_above_hull_meV_per_atom": 61, "cohesive_energy_eV_per_atom": 3.23, "band_gap_eV": 0.0, "states_at_fermi_level_per_eV_per_atom": 0.45, "unenhanced_sommerfeld_coefficient_mJ_per_K2_per_mol_of_atoms": 1.07, "density_g_per_cm3": 8.09, "volume_Å3_per_atom": 35.48, "magnetic_order": "none", "formation_energy_with_spin_orbit_eV_per_atom": -0.705, "band_gap_with_spin_orbit_eV": 0.0, "states_at_fermi_level_with_spin_orbit_per_eV_per_atom": 0.46, "dimensions_of_bonding": 3, "is_polar": true, "nearest_neighbours_Å": {"Al–Bi": 2.79, "Bi–Bi": 3.16, "Ba–Bi": 3.54}, "neighbours": {"Ba1": "10 Bi at 3.63 to 3.93 Å, 1 Al at 4.26 Å and 2 Ba at 4.42 Å", "Ba2": "10 Bi at 3.54 to 3.69 Å", "Ba3": "10 Bi at 3.59 to 3.81 Å and 2 Ba at 4.42 Å", "Ba4": "10 Bi (8 at 3.76 to 3.91 and 2 at 4.40 Å) and 4 Al at 3.80 Å", "Al": "5 Bi (1 at 2.79, 2 at 2.82 and 2 at 2.96 Å) and 4 Ba at 3.80 Å", "Bi1 and Bi8": "4 Bi at 3.52 Å and 4 Ba at 3.59 to 3.71 Å", "Bi2": "1 Al at 2.79 Å, 2 Bi at 3.27 Å and 6 Ba (2 at 3.69 and 4 at 3.76 Å)", "Bi3 and Bi7": "2 Bi at 3.16 Å (98° apart) and 6 Ba at 3.59 to 3.93 Å", "Bi4 and Bi6": "2 Al at 2.82 to 2.96 Å (116 to 121° apart), 4 Bi at 3.51 Å and 4 Ba at 3.65 to 3.91 Å", "Bi5": "2 Bi at 3.27 Å and 6 Ba (4 at 3.54 and 2 at 4.40 Å) [4 more Bi at 3.77 to 4.10 Å]"}, "lowest_mixture_of_other_formulas": [{"formula": "BaBi2", "space_group": "P2_1/m", "share_of_atoms": 0.923, "formation_energy_eV_per_atom": -0.817, "structure_is_by_analogy": true}, {"formula": "Al", "share_of_atoms": 0.077}], "energy_above_that_mixture_meV_per_atom": 61}, "notes_on_the_results": {"notes": ["No lower state came from starting with parallel or opposed spins."], "on_the_method": {"known_error": "On compounds with a large volume per atom in our tests, it missed measured formation enthalpies by 0.06 eV per atom and volumes by 1.7% on average. Its competing phases and elements may have used any of our builds. Put on one zero, their energies agreed within 0.13 meV per atom in nine of ten, but about one magnetic run in fifty ended in another state."}}, "run_times": {"relaxation_and_ground_state": ["The learned potential PET-MAD, first guess at the structure, which DFT may not use (13 atoms): 14 s on 4 vCPUs (AMD EPYC).", "Our DFT code, r²SCAN+rVV10 single point, 4 runs (13 atoms): from 21 s (72 k-points, light settings) to 88 s (24 k-points, spin-polarised) on 4 vCPUs (AMD EPYC), summing to 2.7 min.", "Our DFT code, r²SCAN+rVV10 single point, 7 runs (spin-polarised, light settings): from 14 s (13 atoms, 72 k-points) to 33 s (26 atoms, 50 k-points) on 16 vCPUs (AMD EPYC), summing to 2.5 min.", "Our DFT code, r²SCAN+rVV10 relaxation, 2 runs (13 atoms): 32 s (84 k-points, 7 steps) and 35 s (196 k-points, 5 steps) on 16 vCPUs (AMD EPYC).", "Our DFT code, r²SCAN+rVV10 single point with band energies (13 atoms, 112 k-points, bands at 126 k-points): 33 s on 16 vCPUs (AMD EPYC).", "Our DFT code, r²SCAN+rVV10 single point with density of states (13 atoms, 36 k-points, 288-point k-mesh for the density of states): 20 s on 16 vCPUs (AMD EPYC).", "Our DFT code, r²SCAN+rVV10+SOC single point with density of states (13 atoms, 36 k-points, 288-point k-mesh for the density of states): 72 s on 16 vCPUs (AMD EPYC).", "Together these used 1.7 vCPU-hours."]}}